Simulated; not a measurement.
{"step": "Si2Cl6* → SiCl2SiCl3* + Cl*", "covered_by": "Cl*, 9 in the cell, or 5.7 a nm²", "face": "PtSi(011)", "about": "Part of a network of reactions for the thermal atomic layer deposition of PtSi on itself. The slab was cut from the crystal at rev-vdW-DF2's lattice (a = 5.657, b = 3.626, c = 5.967 Å), and is 8.2 Å thick, with its lowest 50% of atoms held and Si outermost. In rev-vdW-DF2 it had the lowest surface energy of 37 endings of 9 low-index faces that aren't polar, each in its smallest cell, at chemical potentials midway between those of the film's equilibria with its two neighbouring solids. In rev-vdW-DF2's tests of this slab with Cl, CO and an adatom, a finer k-mesh than the energies' moved an energy of adsorption by up to 0.02 eV (1.4%), and more held layers by 0.11 eV (9.7%), where the percentages are of those energies' mean size.", "method": "Plane-wave PAW DFT in our DFT code. rev-vdW-DF2 made the structures and vibrations, from starts that learned potentials proposed, and r²SCAN+rVV10, optB88-vdW and RPBE are single points on those structures. optB88-vdW is close kin to rev-vdW-DF2, so their agreement shows little. RPBE has no dispersion, so it binds large fragments too weakly, to the slab and to each other. A star marks what is adsorbed. Energies are electronic, with no zero-point energy unless they say so. PET-MAD ran with D3 dispersion. The slab is Pt48Si48, with its lowest 48 atoms held, in a cell of 1.58 nm² by 30 Å, with a dipole correction. Its k-mesh is 2×2 shifted for structures and 2×2 shifted for energies, which are extrapolated from a Gaussian smearing of 0.2 eV. Each energy had a search for lower electronic states. rev-vdW-DF2's also tested for a magnet, and the other methods have spin only where it found one. In a bond or a structure the slab's atoms are marked (s) and the layer's (l), and z is from the slab's highest atom under the layer alone. Atoms count as bonded within 1.22 times the sum of their covalent radii plus 0.1 Å, and hollows of different stacking aren't told apart. Wavenumbers are with the slab held still, so by the reduced mass the stretch of a bond to one of its atoms is too low, by up to about half where that atom is much the lighter. The layer is held still too, so the stretch of a heavy atom's bond to one of its light atoms can be several times too low. The layer's copies are spectators, and whatever the equation names is added to them. Every structure has that same count, which stay whole on the slab but are arranged anew, and its energy is taken against the layer alone, as its own search arranged it, which needn't be the lowest way. What is added can squeeze the spectators into the rest of a small cell, which can cost more than on a wide face at this coverage. Only a metal atom that is added, bare or in a complex, may bond to spectators, and not if one of its ligands is their like. Any other bond to one counts as another species, and so as another step. Whether such a layer would form, or last at a process's temperature, isn't tested here. Each reactant and product is at its lowest found, in a cell of its own with the whole layer. But Si2Cl6* was sought by landing the free molecule, so a lower form may lie behind a barrier. A path may pass through such a form, and the values still count from the given one.", "the_layer_alone_in_rev-vdW-DF2": {"copies_by_their_bonds": {"Cl to 1 Si": 8, "Cl to 1 Pt and 1 Si": 1}}, "search": "The learned potential PET-MAD began 18 scans and 40 guesses with the bonds half made, tried tops in 96 further arrangements of the spectators, and refined the lowest. DFT tried 2 of its lowest paths, and a lower one may exist. Moves between sites, of the spectators too, are taken to be faster than the step.", "known_errors": ["Against 15 barriers of small molecules on Ru, Rh, Ir and NiAl, derived from measurements (three are those of functionals that match molecular beams, one of them RPBE), the mean absolute error was 0.41 eV (46% of the mean size) in rev-vdW-DF2, 0.50 (55%) in r²SCAN+rVV10, 0.35 (39%) in optB88-vdW and 0.16 (18%) in RPBE. On average rev-vdW-DF2 put the 7 from the gas 0.56 eV (77%) too low, the 5 splittings on the surface 0.29 eV (31%) too low and the 3 recombinations 0.28 eV (22%) too high. In rev-vdW-DF2, 29 differences between them of over 0.2 eV (0.87 on average) were 58% off, and 86% had the right sign. So rev-vdW-DF2 missed our pass mark (0.2 eV and 25%, with differences under 50% off and 85% right in sign). RPBE met it. Trends between faces are barely tested. No measured case had a halogen, a precursor or a large ligand, or was on Mo or a silicide.", "That check is of clean faces. Among spectators only two values were checked, water's binding among O on Ru and CO's barrier to burning among O on Rh (with 0.44 of a layer, against the measured 0.5), and the mean absolute error was 0.18 eV (20% of the mean size) in rev-vdW-DF2, 0.33 (37%) in r²SCAN+rVV10, 0.18 (21%) in optB88-vdW and 0.27 (30%) in RPBE. These are too few for a pass.", "A lower arrangement may exist. A fragment that is no step's reactant has seldom had such a start.", "Of 161 random states and tops on covered faces, a search twice as long from another seed found one lower by over 0.1 eV for 29 (18%), by 1.12 eV at most, and only a higher one for 25. It found one for 1 of the 2 that had none.", "In 14 random cases with no spin in the narrower cells, VASP's r²SCAN+rVV10 gave the saddles' heights over their two ends within 0.008 eV of this program's on average (1.0% of their mean size), and 0.04 eV at worst."], "outcome": "The top is a saddle that was converged on DFT's forces, with a negative curvature along its mode. DFT relaxations from its two sides gave the structures before and after it. Those could stop at 0.05 eV/Å, so either may be a shelf and no true minimum. It's the highest point of a path of several stages, not all of which DFT followed. The reactants are still whole on both sides of this saddle, so it only changes how they're bound. ", "top_above_the_reactants_eV": {"covered": {"rev-vdW-DF2": 2.19, "r²SCAN+rVV10": 2.43, "optB88-vdW": 2.1, "RPBE": 3.48, "range": "1.38 eV, 54% of their mean size (0.33 eV without RPBE)"}, "clean": {"rev-vdW-DF2": 0.41, "r²SCAN+rVV10": 0.38, "optB88-vdW": 0.46, "RPBE": 0.84}}, "top_above_the_free_molecule_eV": {"covered": {"rev-vdW-DF2": 1.86, "r²SCAN+rVV10": 2.06, "optB88-vdW": 1.61, "RPBE": 3.66, "range": "2.05 eV, 89% of their mean size (0.45 eV without RPBE)", "signs": "agree"}, "clean": {"rev-vdW-DF2": -0.1, "r²SCAN+rVV10": -0.19, "optB88-vdW": -0.21, "RPBE": 1.19}}, "rise_of_the_top_from_the_clean_face_eV": {"rev-vdW-DF2": 1.95, "r²SCAN+rVV10": 2.25, "optB88-vdW": 1.82, "RPBE": 2.48, "range": "0.66 eV, 31% of their mean size (0.43 eV without RPBE)", "signs": "agree"}, "rates": {"about": "By transition-state theory, at kT/h over the highest in free energy of the top and the two sides, with no tunnelling, diffusion or count of equivalent paths. Where two fragments meet, a constant is per site, and is to be multiplied by both coverages. The adsorbate's atoms vibrate harmonically on a rigid slab, with imaginary modes and those under 50 cm⁻¹ raised to that, which understates the entropy of what is loosely bound. They leave out the layer's own vibrations and the entropy of its arrangements. The products apart have no energy here, so no rise to them is counted.", "°C": [200, 300, 400], "forward": {"rev-vdW-DF2_zero_point_change_to_the_top_eV": -0.02, "rev-vdW-DF2_prefactor_over_the_top_at_300_°C_per_s": "4.1e+11", "log10_rate_constant_per_s": {"rev-vdW-DF2": [-11.5, -7.5, -4.6], "r²SCAN+rVV10": [-14.1, -9.6, -6.4], "optB88-vdW": [-10.5, -6.7, -3.9], "RPBE": [-25.2, -18.8, -14.2], "range": [14.7, 12.1, 10.3], "range_without_RPBE": [3.6, 2.9, 2.5]}}, "from_the_gas": {"about": "Of an ideal gas that is trapped at every collision, and then either leaves or takes this step, on 15 sites a nm². It assumes a free way to where the path begins, which may be a ready hole in the layer, so the real chance may be orders of magnitude lower.", "collisions_per_site_and_s_at_10_Pa": [4900.0, 4500.0, 4100.0], "log10_chance_per_collision_if_the_way_in_is_free": {"rev-vdW-DF2": [-25.5, -21.9, -19.3], "r²SCAN+rVV10": [-27.7, -23.6, -20.8], "optB88-vdW": [-22.9, -19.7, -17.4], "RPBE": [-44.8, -37.8, -32.8], "range": [21.9, 18.1, 15.4], "range_without_RPBE": [4.8, 3.9, 3.4]}}}, "in_rev-vdW-DF2": {"apart": {"Si2Cl6*": "it lies clear of the slab"}, "along_the_path": {"before": {"eV_against_the_top_on_the_structures_mesh": -2.14, "parting_Si5–Cl7_Å": 2.05, "bonded": "it lies clear of the slab"}, "top": {"eV_against_the_top_on_the_structures_mesh": 0.0, "parting_Si5–Cl7_Å": 2.21, "bonded": "Si to 1 Si"}, "after": {"eV_against_the_top_on_the_structures_mesh": -0.01, "parting_Si5–Cl7_Å": 2.29, "bonded": "Si to 1 Si"}}, "at_the_top": {"bonds_to_the_slab_Å": {"Si5–Si(s)": [2.58]}, "own_bonds_Å": {"Cl1–Si2": 2.05, "Si2–Cl3": 2.06, "Si2–Cl4": 2.07, "Si2–Si5": 2.36, "Si5–Cl6": 2.07, "Si5–Cl7": 2.21, "Si5–Cl8": 2.17}, "bader_charge_e": -0.33, "bader_charges_e": {"Cl1": -0.72, "Si2": 2.07, "Cl3": -0.72, "Cl4": -0.73, "Si5": 1.84, "Cl6": -0.73, "Cl7": -0.67, "Cl8": -0.68}, "work_function_eV": {"the_layer_alone": 5.52, "with_it": 6.16}, "wavenumbers_cm-1": "16i 17 23 27 58 70 73 82 110 115 129 152 157 170 194 197 211 283 353 412 499 545 559 570", "to_the_nearest_spectators_Å": ["Cl6–Cl(l) 3.23", "Cl8–Cl(l) 3.25", "Cl7–Cl(l) 3.36"], "structure_Å": "Cl1 0.00 0.00 6.14; Si2 0.99 1.20 4.79; Cl3 0.85 3.13 5.49; Cl4 2.98 0.65 4.76; Si5 0.18 0.96 2.59; Cl6 -1.80 1.56 2.51; Cl7 1.24 2.81 2.01; Cl8 0.04 -1.20 2.79; Si(s) 0.83 0.34 0.18; Cl(l) -4.18 3.47 1.47; Cl(l) 0.69 -4.10 1.47; Cl(l) 4.53 2.31 1.54"}}, "notes": ["The two faces' tops are bound in unlike ways, so their difference includes a change of path.", "In RPBE the reactant lies above the free molecule at this structure, so barriers and rates from that state mean little there."], "notes_on_the_results": {"doubts": ["Si2Cl6*, with the layer, moves an atom of the slab by about 0.77 Å, so it doesn't simply lie on the face as that was cut.", "The top, with the layer, moves an atom of the slab by about 0.93 Å, so it doesn't simply lie on the face as that was cut."]}, "run_times": ["a search for a fragment's layers with the learned potential PET-MAD (120 atoms): 2,849 s on 16 vCPUs (AMD EPYC).", "anneals by molecular dynamics, and relaxations with a learned potential, and not DFT (105 atoms): 107 s on one shared H100.", "relaxations with a learned potential, and not DFT (105 atoms): 1 s on one shared H100.", "rev-vdW-DF2 relaxation of a slab in our DFT code, 3 runs (105 atoms): 108 to 375 s each on 16 vCPUs (AMD EPYC, Intel Xeon).", "rev-vdW-DF2 single point on a slab in our DFT code, with a search for lower electronic states, 4 runs (105 to 113 atoms): 38 to 1,202 s each on 16 vCPUs (AMD EPYC, Intel Xeon).", "a search for a fragment's poses with the learned potential PET-MAD (104 atoms): 710 s on 16 vCPUs (AMD EPYC).", "a search for a step's saddles with the learned potential PET-MAD, 2 runs (104 to 113 atoms): 1,760 to 2,903 s each on 16 vCPUs (AMD EPYC, Intel Xeon).", "a search for a fragment's poses among spectators with the learned potential PET-MAD (113 atoms): 851 s on 16 vCPUs (AMD EPYC).", "rev-vdW-DF2 search for a saddle and its ends in our DFT code, with the learned potential PET-MAD choosing the steps (113 atoms): 6,113 s on 16 vCPUs (AMD EPYC).", "r²SCAN+rVV10 single point on a slab in our DFT code, with a search for lower electronic states, 2 runs (105 to 113 atoms): 314 to 781 s each on 16 vCPUs (Intel Xeon).", "optB88-vdW single point on a slab in our DFT code, with a search for lower electronic states, 2 runs (105 to 113 atoms): 51 to 129 s each on 16 vCPUs (AMD EPYC, Intel Xeon).", "RPBE single point on a slab in our DFT code, with a search for lower electronic states, 2 runs (105 to 113 atoms): 65 to 80 s each on 16 vCPUs (Intel Xeon).", "rev-vdW-DF2 force constants of an adsorbate by finite differences in our DFT code, 2 runs (113 atoms): 1,112 to 1,735 s each on 16 vCPUs (Intel Xeon)."]}